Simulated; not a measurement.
{"formula": "GeO2", "space_group": "Pbcn", "property": "pair of antisites", "of": {"defect": "Ge and O on each other's sites", "ends_as": "another defect, in which an exchanged atom lies far from the site that it was given", "charge": 0}, "method": {"name": "r²SCAN supercell, relaxed in a fixed cell", "program": "dft", "known_error": "It wasn't checked against measurement; in our tests larger cells changed it by up to 0.52 eV, and may change it by more where the two atoms aren't neighbours or leave their sites."}, "notes": ["Two nearby atoms of unlike elements, from among Ge and O, were exchanged in a supercell of 96 atoms that repeats every 10.1 Å, and all atoms were relaxed in the fixed cell.", "Only the neutral defect was calculated, though in a crystal with a gap a charged one may cost less.", "The remaining notes are on the crystal's structure and ground state.", "The gap in r²SCAN is typically 20 to 30% too narrow, by our tests."], "caution": "Some of these results are doubtful; see the notes after them.", "structure": {"cell": {"a": 4.31, "b": 5.326, "c": 4.771}, "sites": [["Ge", "4c", 0, 0.1578, 0.25], ["O", "8d", 0.2319, 0.1133, 0.5794]], "relaxed_in": "r²SCAN", "starting_structure": "a calculated one from the Materials Project"}, "values": {"energy_to_exchange_two_nearby_atoms_eV": 13.4}, "ground_state": {"method": "r²SCAN", "program": "dft", "energy_above_hull_meV_per_atom": 36, "magnetic_order": "none"}, "notes_on_the_results": {"notes": ["The cheapest pair that stays exchanged is Ge–O (3.48 Å), whose exchange takes 13.40 eV.", "The exchanged O ends 1.7 Å and the exchanged Ge ends 1.2 Å from the site that it was given, so the energy is that of what the swap turns into, and not of a plain pair of antisites. The distances that shorten by 0.4 Å or more, to under 3.6 Å, are 1 Ge–O from 3.36 to 1.76 Å, 2 Ge–O from 2.75 to 1.85 Å, 1 Ge–O from 3.67 to 1.83 Å, 1 Ge–O from 3.48 to 1.91 Å, 1 O–O from 1.88 to 1.40 Å, 1 Ge–O from 3.70 to 2.01 Å and 31 more, which may include new bonds. In all, 2 O and 2 Ge move by 0.8 to 2.0 Å.", "The crystal's gap in r²SCAN is 2.81 eV, and the swap leaves 4.0 electrons in it, about 0.6 eV above the valence band, and 2.0 electrons in it, about 1.3 eV above the valence band, and 2.0 electrons in it, about 1.8 eV above the valence band. Further filled levels lie up to about 0.2 eV above the valence band.", "A learned potential (PET-OMat) gave DFT its first guess, and found no other low minimum by pushing the atoms around this pair, leaving aside any in which it goes back. Ge–O (1.87 Å), Ge–O (1.88 Å), Ge–O (1.94 Å) and Ge–O (3.11 Å) don't count, since on relaxing one of the two atoms goes back to its own site. But the exchange of Ge–O (1.87 Å) then leaves another defect, with an atom of O 1.0 Å from the nearest O site. That takes only about 8.6 eV, on the relaxation's k-points and with no further check, so the crystal may disorder more easily than its swap suggests. Further pairs were relaxed only with that potential, which puts Ge–O (3.50 Å) and Ge–O (3.36 Å) higher, though it can misrank them. The relaxation kept any symmetry that the pair has, which may be all that stops its atoms from going back.", "The remaining notes are on the crystal's structure and ground state.", "The crystal lies 36 meV per atom above another structure of this formula, one from the Materials Project in space group P4_2/mnm."]}, "run_times": {"this_property": ["The learned potential PET-OMat, relaxations of a supercell with an antisite pair, 2 runs (96 atoms): 47 s (3 defect positions) and 2.3 min (4 defect positions) on 16 vCPUs (AMD EPYC).", "r²SCAN relaxation in a fixed cell, 6 runs (96 atoms, 9 k-points): from 57 s (5 steps) to 3.5 min (22 steps) on 16 vCPUs (AMD EPYC), summing to 13 min.", "r²SCAN single point, 11 runs (96 atoms): from 52 s (9 k-points, spin-polarised) to 82 s (3×3×3 k-mesh) on 16 vCPUs (AMD EPYC), summing to 12 min.", "r²SCAN single point, 2 runs (12 atoms): 8 s (72 k-points) and 12 s (216 k-points) on 4 vCPUs (AMD EPYC).", "Together these used 7.5 vCPU-hours.", "Its runs, timed or not, include those on the perfect crystal."]}}